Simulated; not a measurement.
{"formula": "K3ZnCl5", "space_group": "I4/mcm", "property": "band gap", "method": {"name": "HSE06, without phonons or spin–orbit coupling, but for the values that name the coupling", "program": "dft"}, "notes": ["Coordinates of k are in the reciprocal axes of the conventional cell."], "values": {"band_gap_eV": 5.7, "gap_type": "indirect", "valence_top_at": "zone-boundary point k = (0, 0, 1)", "conduction_bottom_at": "Γ", "least_direct_gap_eV": 5.85, "least_direct_gap_at": "Γ", "band_gap_with_spin_orbit_eV": 5.69}, "structure": {"cell": {"a": 8.308, "c": 13.858}, "sites": [["K", "4a", 0, 0, 0.25], ["K", "8h", 0.1583, 0.6583, 0], ["Zn", "4b", 0, 0.5, 0.25], ["Cl", "4c", 0, 0, 0], ["Cl", "16l", 0.1507, 0.6507, 0.3501]], "relaxed_in": "r²SCAN+rVV10", "starting_structure": "a calculated one from the Alexandria database"}, "ground_state": {"method": "r²SCAN+rVV10", "program": "dft", "energy_above_hull_meV_per_atom": 0, "band_gap_eV": 4.9, "magnetic_order": "none"}, "notes_on_the_results": {"notes": ["The gap with spin–orbit coupling is HSE06's, less the 0.01 eV that the coupling takes from the gap in r²SCAN on this structure."], "on_the_method": {"known_error": "In our tests on ten ionic halides to which it gave 4 to 6 eV, HSE06 was 1.1 to 2.6 eV narrower than the measured band gap."}}, "run_times": {"this_property": ["HSE06 single point with band energies (18 atoms, 16 k-points, bands at 2 k-points): 29 s on 16 vCPUs (Intel Xeon).", "r²SCAN single point, 2 runs (18 atoms): 12 s (3×3×3 k-mesh) and 26 s (5×5×5 k-mesh) on 4 vCPUs (Intel Xeon).", "r²SCAN single point with band energies (18 atoms, 3×3×3 k-mesh, bands at 37 k-points): 9 s on 16 vCPUs (Intel Xeon).", "r²SCAN single point with band energies, 2 runs (18 atoms, 3×3×3 k-mesh): 10 s (bands at 12 k-points) and 10 s (bands at 6 k-points) on 4 vCPUs (Intel Xeon).", "r²SCAN+SOC single point with band energies (18 atoms, 3×3×3 k-mesh, with a search for the band edges over many further k-points): 17 s on 16 vCPUs (Intel Xeon).", "Together these used 19 vCPU-minutes.", "Of these, the runs added for a study of the band edges with spin–orbit coupling (methods run: r²SCAN, r²SCAN+SOC) used 11 vCPU-minutes.", "A calculation may also rest on runs that weren't added for it."]}}